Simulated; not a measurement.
{"formula": "MgCo4In", "space_group": "F-43m", "property": "relaxed structure and formation energy", "method": {"name": "r²SCAN", "program": "dft", "known_error": "On magnetic metals in our tests, it missed measured formation enthalpies by 0.08 eV per atom and volumes by 2% on average. Its competing phases and elements may have used any of our builds. Put on one zero, their energies agreed within 0.13 meV per atom in nine of ten, but about one magnetic run in fifty ended in another state."}, "notes": ["A learned potential took the relaxation's first steps, and DFT finished it. No distortion of lower symmetry was looked for, except any that an order of spins or orbitals brings, so the crystal may be unstable against one.", "The hull is built from a list of measured and predicted phases of these elements, in the same method. Most of those were relaxed by a learned potential and then loosely by DFT, which in a few left the potential's cell as it was.", "In our tests the cohesive energies of 22 transition metals missed by 0.4 eV per atom on average, and a compound carries its elements' errors in proportion.", "The states at the Fermi level are averaged over about 0.1 eV.", "The formation energy is relative to hcp Mg, ferromagnetic fcc Co (lower in r²SCAN than its usual form) and tetragonal In.", "Our list of phases has no other structure of this formula, so none was compared.", "r²SCAN puts the magnetic metals Cr, Fe and Co too low in energy beside many of their compounds, so one that has been made can seem unstable, most of all where that element is among its competing phases. In our tests, the formation energies of CoSb, Co₂P, Zr₂Co, HfCo₂, FeGe, FeSi and Cr₃Si lay about 0.1 to 0.2 eV per atom above measured ones, but those of Pt's alloys with Cr or Fe (CrPt₃, FePt, FePt₃ and Fe₃Pt) lay about as far below.", "r²SCAN can give a metal moments that are too large, or that the real one lacks, and can choose the wrong order."], "structure": {"cell": {"a": 6.9}, "sites": [["Mg", "4a", 0, 0, 0], ["Co", "16e", 0.6256, 0.6256, 0.6256], ["In", "4c", 0.25, 0.25, 0.25]], "relaxed_in": "r²SCAN", "before_relaxation": {"source": "a calculated one from the Alexandria database", "space_group": "F-43m", "cell": {"a": 6.882}, "sites": [["Mg", "4a", 0, 0, 0], ["Co", "16e", 0.6252, 0.6252, 0.6252], ["In", "4c", 0.25, 0.25, 0.25]]}}, "values": {"formation_energy_eV_per_atom": 0.042, "energy_above_hull_meV_per_atom": 88, "cohesive_energy_eV_per_atom": 3.79, "band_gap_eV": 0.0, "states_at_fermi_level_per_eV_per_atom": 0.86, "unenhanced_sommerfeld_coefficient_mJ_per_K2_per_mol_of_atoms": 2.03, "density_g_per_cm3": 7.58, "volume_Å3_per_atom": 13.69, "magnetic_order": "ferromagnetic", "kind_of_order_is_decided_in_this_method": true, "net_moment_μB_per_formula_unit": 7.06, "dimensions_of_bonding": 3, "is_polar": false, "nearest_neighbours_Å": {"Co–Co": 2.43, "Co–In": 2.86, "Mg–Co": 2.86}, "neighbours": {"Mg": "12 Co at 2.86 Å and 4 In at 2.99 Å", "Co": "6 Co (3 at 2.43 and 3 at 2.45 Å), 3 Mg at 2.86 Å and 3 In at 2.86 Å [icosahedron]", "In": "12 Co at 2.86 Å and 4 Mg at 2.99 Å"}, "lowest_mixture_of_other_formulas": [{"formula": "Co", "share_of_atoms": 0.667}, {"formula": "MgIn", "space_group": "P4/mmm", "share_of_atoms": 0.333, "formation_energy_eV_per_atom": -0.136, "structure_is_from": "the Materials Project"}], "energy_above_that_mixture_meV_per_atom": 88}, "run_times": {"relaxation_and_ground_state": ["The learned potential PET-OMat, first guess at the structure, which DFT may not use (6 atoms): 9 s on 4 vCPUs (AMD EPYC).", "r²SCAN single point, 11 runs: from 7 s (6 atoms, 5×5×5 k-mesh, spin-polarised) to 72 s (6 atoms, 1,080 k-points, spin-polarised) on 4 vCPUs (AMD EPYC), summing to 4.7 min.", "r²SCAN single point (12 atoms, 500 k-points, spin-polarised): 13 s on 16 vCPUs (AMD EPYC).", "r²SCAN relaxation (6 atoms, 8×8×8 k-mesh, spin-polarised, 5 steps): 17 s on 4 vCPUs (AMD EPYC).", "r²SCAN relaxation, 3 runs (spin-polarised): from 22 s (12 atoms, 256 k-points, 8 steps) to 36 s (6 atoms, 8×8×8 k-mesh, 13 steps) on 16 vCPUs (AMD EPYC), summing to 84 s.", "r²SCAN single point with band energies (6 atoms, 10×10×10 k-mesh, bands at 108 k-points, spin-polarised): 28 s on 4 vCPUs (AMD EPYC).", "Together these used 48 vCPU-minutes."]}}